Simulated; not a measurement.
{"material": "amorphous Al₄₄Y₂₃Hf₁₉Ti₁₄ oxide", "family": "amorphous high-κ oxides", "design": {"base": "Al", "second": "Hf", "second_percent": 19, "third": "Y", "third_percent": 23, "fourth": "Ti", "fourth_percent": 14, "nitrogen": 0}, "nominal_atomic_percent": {"Al": 16.51, "Hf": 7.13, "O": 62.48, "Ti": 5.25, "Y": 8.63}, "method": "One cell of this glass, which learned potentials quenched from the melt and DFT then relaxed. One cell's values scatter about the glass's. Springs kept the hot anions from pairing. So fast a quench leaves more disorder than a real glass has, and the composition may really crystallise or unmix. VASP then calculated the cells in r²SCAN+rVV10 at one k-point, without spin. A learned potential proposes how the ions follow a strain or a field, and directions in which it slides are pinned. That can leave one cell's modulus a fifth too high. The moduli are Voigt's averages, an upper bound. Neighbours are counted within 1.32 times the cation's usual distance to its three nearest anions, and their means are over the cations. The mean bond length averages each kind of bond's median. The formation energy is from the elements' crystals and molecules, with no correction. The electrons' responses are plain r²SCAN's. The spectrum is of independent electrons on a finer mesh, with the empty bands raised by HSE06's shift. Tauc's line is fitted where α is 30,000 to 200,000 per cm, and no gap is given where it ends well below the cells' lowest transitions. The index is at 633 nm, from ε∞ in a finite field, with that spectrum's dispersion.", "check_against_measurements": {"summary": "Against measurements on dense films and bulk glasses of oxides and oxynitrides, this method's mean error, and its root-mean-square error in a change, were: density 1% low and 5% (45 cases); Young's modulus 18% low and 21% (29 cases); index 1% high and 3% (34 cases); dielectric constant κ 3% low and 37% (76 cases); Tauc gap 13% low and 23% (31 cases, and 1 with no value). Over amorphous materials of all sorts, they were 1% high and 2% for 50 bond lengths, and 1% high and 13% for 53 coordination numbers. No formation energy or thermal conductivity was compared.", "properties": {"density": {"bar": "met", "least_change_taken_as_resolved": "12%"}, "Young's modulus": {"bar": "missed, with an error in a change of 21% (23% among films), against a bar of 11% and 64% for predicting no change", "least_change_taken_as_resolved": "26%"}, "refractive index": {"bar": "missed, with an error in a change of 4.1% among films, against a bar of 3.5% and 19% for predicting no change", "least_change_taken_as_resolved": "7%"}, "dielectric constant κ": {"bar": "missed, with an error in a change of 37% (45% among films), against a bar of 15% and 90% for predicting no change", "least_change_taken_as_resolved": "57%"}, "Tauc gap": {"bar": "missed, with an error in a change of 23%, against a bar of 9% and 39% for predicting no change", "least_change_taken_as_resolved": "26%"}, "mean bond length": {"bar": "missed, with an error in a change of 2.7% among films, against a bar of 2% and 22% for predicting no change", "least_change_taken_as_resolved": "4%"}, "mean coordination number": {"bar": "missed, with an error in a change of 13% (15% among films), against a bar of 10% and 69% for predicting no change", "least_change_taken_as_resolved": "17%"}}}, "atoms_in_the_cell": {"Al": 17, "Hf": 7, "O": 63, "Ti": 5, "Y": 9}, "density_g_per_cm3": 5.153, "youngs_modulus_gpa": 147.94, "mean_coordination": 5.526, "mean_bond_length_angstrom": 2.033, "formation_energy_ev_per_atom": -3.506, "static_dielectric_constant": 13.118, "refractive_index": 1.935, "tauc_gap_ev": 4.221, "bulk_modulus_gpa": 131.315, "shear_modulus_gpa": 56.37, "electronic_dielectric_constant": 3.639, "hse06_gap_between_levels_at_gamma_ev": 4.542, "failures": [], "structure_from_the_learned_potential": {"cubic_cell_side_angstrom": 10.656, "positions_angstrom": {"Al": [[2.905, 8.94, 1.157], [7.671, 2.112, 5.852], [2.171, 10.297, 5.493], [10.276, 9.356, 9.514], [0.904, 6.542, 10.576], [3.557, 5.384, 9.449], [8.458, 7.17, 0.582], [4.635, 3.413, 0.842], [3.676, 0.855, 10.219], [9.36, 3.803, 7.829], [10.227, 5.519, 4.379], [1.442, 4.794, 6.953], [9.731, 10.623, 5.003], [4.612, 0.428, 7.124], [9.182, 1.991, 9.918], [1.294, 0.261, 3.081], [9.73, 4.764, 1.224]], "Hf": [[4.245, 3.597, 6.49], [6.151, 8.975, 2.586], [5.222, 8.198, 10.03], [9.329, 6.933, 7.808], [7.431, 9.618, 7.303], [1.756, 3.025, 4.285], [1.275, 1.25, 7.898]], "O": [[7.562, 10.382, 1.833], [3.283, 4.346, 0.191], [6.897, 8.119, 0.756], [3.681, 9.7, 10.361], [9.675, 2.871, 0.766], [5.8, 3.263, 10.244], [4.861, 1.051, 8.827], [0.727, 1.943, 2.767], [4.464, 8.124, 1.542], [10.591, 5.081, 7.881], [5.026, 4.452, 2.2], [9.616, 6.753, 5.629], [2.004, 4.141, 2.64], [10.319, 2.327, 8.465], [9.505, 4.562, 3.03], [0.209, 7.583, 9.222], [4.819, 1.704, 5.992], [3.663, 3.564, 4.561], [6.683, 9.476, 9.303], [3.512, 6.794, 4.254], [7.29, 7.641, 6.788], [8.691, 3.436, 6.271], [6.24, 7.988, 4.284], [3.132, 4.698, 7.884], [2.454, 6.678, 9.65], [9.351, 8.797, 0.379], [6.528, 3.255, 5.017], [1.732, 10.13, 1.604], [7.476, 1.196, 10.201], [5.121, 6.146, 9.918], [9.649, 0.291, 10.241], [2.886, 0.245, 7.071], [1.714, 6.586, 6.56], [10.186, 10.418, 3.296], [4.422, 8.02, 8.234], [2.233, 1.686, 9.637], [0.586, 4.788, 0.17], [8.559, 9.432, 5.5], [6.936, 2.411, 2.568], [0.754, 6.671, 3.683], [9.2, 9.052, 8.118], [5.268, 5.404, 6.203], [2.03, 2.917, 6.637], [10.072, 6.597, 1.115], [5.081, 10.429, 3.181], [7.953, 5.322, 0.942], [2.504, 0.949, 4.269], [1.854, 7.498, 1.254], [8.554, 7.866, 3.096], [8.275, 6.833, 9.512], [7.538, 5.727, 4.685], [3.917, 1.812, 1.083], [8.061, 5.315, 7.604], [8.206, 3.277, 9.115], [0.495, 0.277, 6.02], [2.92, 8.728, 6.006], [1.515, 9.192, 4.102], [8.64, 1.296, 4.679], [1.045, 10.043, 8.744], [7.346, 1.097, 7.296], [0.666, 4.443, 5.258], [6.014, 3.526, 7.688], [5.566, 9.766, 6.551]], "Ti": [[1.985, 7.429, 4.902], [7.024, 4.759, 6.13], [8.085, 7.662, 4.83], [6.463, 2.134, 8.916], [7.898, 10.049, 0.096]], "Y": [[0.015, 8.366, 2.405], [8.898, 1.527, 2.476], [6.974, 5.072, 9.54], [5.031, 1.831, 3.679], [4.96, 7.642, 6.058], [1.505, 2.935, 0.8], [7.116, 4.503, 2.898], [2.244, 8.263, 8.133], [3.259, 5.825, 2.285]]}}, "structure_relaxed_by_dft": {"cubic_cell_side_angstrom": 10.657, "positions_angstrom": {"Al": [[2.911, 8.946, 1.161], [7.658, 2.105, 5.846], [2.172, 10.302, 5.495], [10.279, 9.367, 9.511], [0.903, 6.55, 10.578], [3.555, 5.387, 9.456], [8.451, 7.164, 0.571], [4.643, 3.416, 0.839], [3.688, 0.855, 10.219], [9.363, 3.803, 7.828], [10.234, 5.521, 4.387], [1.445, 4.796, 6.96], [9.722, 10.624, 5.001], [4.618, 0.427, 7.124], [9.189, 1.996, 9.92], [1.292, 0.257, 3.086], [9.735, 4.766, 1.231]], "Hf": [[4.252, 3.601, 6.481], [6.166, 8.961, 2.588], [5.218, 8.191, 10.034], [9.328, 6.939, 7.805], [7.425, 9.62, 7.305], [1.75, 3.016, 4.288], [1.285, 1.258, 7.896]], "O": [[7.554, 10.378, 1.819], [3.283, 4.34, 0.191], [6.893, 8.1, 0.761], [3.691, 9.704, 10.362], [9.673, 2.88, 0.771], [5.804, 3.26, 10.239], [4.868, 1.05, 8.825], [0.713, 1.938, 2.784], [4.466, 8.127, 1.548], [10.594, 5.081, 7.889], [5.028, 4.457, 2.198], [9.619, 6.755, 5.633], [2.005, 4.128, 2.643], [10.318, 2.326, 8.467], [9.507, 4.574, 3.036], [0.207, 7.589, 9.224], [4.84, 1.704, 5.993], [3.661, 3.558, 4.562], [6.679, 9.462, 9.302], [3.504, 6.799, 4.254], [7.294, 7.64, 6.792], [8.684, 3.424, 6.274], [6.237, 7.991, 4.298], [3.14, 4.702, 7.886], [2.459, 6.686, 9.659], [9.345, 8.799, 0.368], [6.526, 3.265, 5.011], [1.745, 10.141, 1.605], [7.49, 1.192, 10.188], [5.118, 6.14, 9.925], [9.658, 0.295, 10.261], [2.89, 0.251, 7.069], [1.721, 6.585, 6.561], [10.177, 10.414, 3.293], [4.427, 8.009, 8.235], [2.245, 1.684, 9.634], [0.591, 4.794, 0.178], [8.562, 9.427, 5.514], [6.929, 2.413, 2.558], [0.746, 6.68, 3.688], [9.195, 9.057, 8.127], [5.271, 5.399, 6.193], [2.032, 2.917, 6.641], [10.067, 6.604, 1.111], [5.106, 10.426, 3.183], [7.955, 5.322, 0.938], [2.513, 0.949, 4.268], [1.847, 7.51, 1.255], [8.535, 7.889, 3.099], [8.263, 6.834, 9.502], [7.543, 5.734, 4.689], [3.931, 1.812, 1.083], [8.074, 5.308, 7.596], [8.209, 3.277, 9.115], [0.493, 0.282, 6.013], [2.913, 8.731, 6.013], [1.512, 9.203, 4.107], [8.616, 1.283, 4.671], [1.041, 10.053, 8.737], [7.35, 1.09, 7.297], [0.674, 4.446, 5.264], [6.026, 3.525, 7.683], [5.563, 9.759, 6.555]], "Ti": [[1.98, 7.435, 4.905], [7.032, 4.755, 6.132], [8.074, 7.664, 4.837], [6.468, 2.136, 8.912], [7.899, 10.046, 0.084]], "Y": [[0.005, 8.368, 2.402], [8.891, 1.518, 2.46], [6.971, 5.07, 9.538], [5.022, 1.831, 3.661], [4.95, 7.629, 6.066], [1.503, 2.932, 0.802], [7.114, 4.507, 2.903], [2.248, 8.274, 8.139], [3.253, 5.821, 2.292]]}}, "run_times": ["melt and quench on the learned potential PET-MAD-S 1.6 (with VASP's single points, to correct its pressure), 6 runs (99 to 104 atoms): 4,657 to 6,939 s each on 4 vCPUs (AMD EPYC).", "r²SCAN+rVV10 relaxation in VASP, 6 runs (99 to 104 atoms): 278 to 752 s each on 16 vCPUs (AMD EPYC).", "r²SCAN response to a field in VASP, 4 runs (99 to 104 atoms): 828 to 2,188 s each on 16 vCPUs (AMD EPYC, Intel Xeon).", "r²SCAN+rVV10 force constants in VASP, 4 runs (99 to 104 atoms): 755 to 1,021 s each on 16 vCPUs (AMD EPYC, Intel Xeon).", "r²SCAN+rVV10 elastic constants in VASP, 6 runs (99 to 104 atoms): 780 to 1,840 s each on 16 vCPUs (AMD EPYC, Intel Xeon).", "HSE06 levels in VASP, 4 runs (99 to 104 atoms): 173 to 310 s each on 16 vCPUs (Intel Xeon).", "r²SCAN optical spectrum in VASP, 4 runs (99 to 104 atoms): 532 to 766 s each on 16 vCPUs (AMD EPYC)."]}